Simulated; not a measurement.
{"formula": "BaBeNpN3", "space_group": "P-1", "property": "refractive index and optical absorption", "method": {"name": "r²SCAN by independent particles, moved to HSE06's gap, without excitons, local fields, phonons or spin–orbit coupling", "program": "dft", "known_error": "We have no test on magnets, and in our tests on 54 other crystals with direct gaps over 1.2 eV, it missed the refractive index measured below the gap by 3% on average."}, "notes": ["Spin–orbit coupling, which is left out, splits a partly filled f shell, and may change the gap and this spectrum markedly.", "The onsets share the error of HSE06's gap. We have no test on such magnets, and in our tests on four magnetic dioxides of actinides HSE06 missed the measured gap by 0.3 eV on average.", "The remaining notes are on the crystal's structure and ground state.", "A partly filled 5f shell has several states in r²SCAN, and a calculation can end in one that is up to 0.1 eV per atom above the lowest, with another gap and another ranking of the magnetic orders. An order of the 5f electrons can distort a crystal far more here than it really does: in our tests it strained a cubic one by 3.5%.", "The ground state's moments on neptunium are the spins alone, without the orbital moments that spin–orbit coupling brings. The real moments on neptunium, and their order, may be quite different, or they may vanish.", "r²SCAN puts the filled 5f levels of neptunium too high and the empty ones too low, so the real gap may be much wider than r²SCAN's.", "With spin–orbit coupling a gap in r²SCAN is usually too narrow, so it needn't be nearer the real one than the gap without.", "r²SCAN can choose the wrong magnetic order, or give one to a crystal that really has none."], "caution": "Some of these results are doubtful; see the notes after them.", "structure": {"cell": {"a": 3.599, "b": 7.328, "c": 7.66, "alpha": 70.93, "beta": 88.38, "gamma": 88.32}, "sites": [["Ba", "2i", 0.2138, 0.2445, 0.2953], ["Be", "2i", 0.3049, 0.6121, 0.4445], ["Np", "2i", 0.2539, 0.1629, 0.8201], ["N", "2i", 0.2395, 0.8452, 0.3713], ["N", "2i", 0.2565, 0.8699, 0.9544], ["N", "2i", 0.3017, 0.4596, 0.6601]], "relaxed_in": "r²SCAN", "starting_structure": "a calculated one from the Alexandria database"}, "values": {"refractive_index_at_long_wavelengths": 2.47, "electronic_permittivity": 6.1, "refractive_index_at_589_nm": 2.71, "refractive_index_at_589_nm_by_polarisation": {"at 32° from c": 2.38, "at 39° from a": 2.81, "at 51° from a": 2.91}, "birefringence_at_long_wavelengths": 0.394, "birefringence_at_589_nm": 0.531, "abbe_number": null, "onset_of_direct_absorption_at_1_per_μm_eV": 2.33, "onset_above_band_gap_eV": 0.37, "onset_of_direct_absorption_at_10_per_μm_eV": 2.54, "direct_absorption_at_589_nm_per_μm": 0, "efficiency_of_an_ideal_solar_cell_0.5_μm_thick_by_direct_absorption_percent": 14.2}, "ground_state": {"method": "r²SCAN", "program": "dft", "energy_above_hull_meV_per_atom": 28, "magnetic_order": "ferromagnetic", "kind_of_order_is_decided_in_this_method": false}, "notes_on_the_results": {"notes": ["Every transition is moved up by 1.41 eV, which makes the least direct gap 2.15 eV, as in HSE06. The band gap in HSE06 is 1.95 eV, and without phonons nothing is absorbed between the two.", "The transition across r²SCAN's least direct gap, at Γ, is weak: its Kane energy 2|p|²/m is 0.03 eV, as a mean over polarisations. That is summed over the 2 transitions within about 0.03 eV of the lowest. The first transition at that point whose mean Kane energy is 1 eV or more lies 2.59 eV higher.", "Some polarisation reaches 1 per μm at 2.22 eV, and at 2.44 eV all of them do, a spread of 0.22 eV. The first polarisation lies at 36° from a and the last at 5° from b, 88° apart.", "Up to 9 eV, the mean ε₂, smoothed by 0.1 eV, has peaks of 2.7 at 2.7 eV, 6.3 at 5.7 eV and 5.6 at 8.0 eV.", "The mean index rises by 0.3843 from 656 to 486 nm, for an Abbe number of 4.4, which doesn't count, since the crystal absorbs at or near those wavelengths.", "Sunlight (AM1.5G) offers 15.6 mA/cm² above the band gap of 1.95 eV, of which a film 500 nm thick on a mirror, with no reflection at its front, absorbs 9.4 by direct transitions. With only the radiative loss of a perfect absorber with that gap, a film's efficiency would be 14.2%. That is as uncertain as the absorption near the edge.", "The shift exceeds the gap that it corrects, so the strength of the absorption near the edge is uncertain. Where that absorption is strong, the index is uncertain too, even at long wavelengths. In a magnet one shift for all transitions is crude, and those within an ion's own shell, which colour many such crystals, are missing. With Np, spin–orbit coupling could lower the edge by anything from almost nothing to about 1.2 eV, and no value from this spectrum is corrected for that. If p, d or f levels of Np form a band edge, spin–orbit coupling mixes them, which can brighten a weak or forbidden transition, though not one that parity forbids, and can shrink the spread between polarisations. r²SCAN misplaces the f levels of Np, so the transitions from or to them are unreliable.", "The remaining notes are on the crystal's structure and ground state.", "The crystal's relaxation began in space group P2_1/m with 12 atoms in the primitive cell, and didn't keep that symmetry.", "The magnetic order is undecided, since an order that lay near or below parallel spins in rougher runs has no final run on this structure."]}, "run_times": {"this_property": ["HSE06 single point with band energies, 2 runs (12 atoms, 48 k-points, bands at 8 k-points, spin-polarised): 6.5 to 29 min each on 16 vCPUs (Intel Xeon).", "PBEsol+U single point, 3 runs (12 atoms, 16 k-points, spin-polarised): 19 s to 2.0 min each on 4 vCPUs (Intel Xeon), summing to 3.0 min.", "PBEsol+U search for the lowest filling of the orbitals (12 atoms, 16 k-points, spin-polarised, light settings): 3.1 min on 4 vCPUs (Intel Xeon).", "r²SCAN single point with independent-particle optics, 2 runs (12 atoms, 210 k-points, spin-polarised): 8.0 min (1 k-point for the optics, 51 empty bands) and 8.8 min (74 empty bands, k·p interpolation between the k-points) on 16 vCPUs.", "Together these used 14 vCPU-hours."]}}